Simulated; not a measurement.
{"formula": "V4MoAl", "space_group": "P4/mmm", "property": "magnetic ground state among collinear orders", "method": {"name": "r²SCAN", "program": "dft", "known_error": "On metals of V to Ni other than oxides and halides in our tests, it told rightly whether a magnet has a net moment or is an antiferromagnet in 82 of 96, made strong magnets' net moments 14% too large on average, and gave moments to 13 of 22 that have no magnetic order. Its competing phases and elements may have used any of our builds. Put on one zero, their energies agreed within 0.13 meV per atom in nine of ten, but about one magnetic run in fifty ended in another state."}, "notes": ["The moments are spins alone, and a site's is that within a sphere whose radius is about 0.4 of its atom's shortest bond.", "A label such as V1 counts that element's sites, in the structure's order.", "Plain r²SCAN's moments in the antiferromagnetic metals that we tested were about right where the measured ones are large, but 1 to 2 μB too high where those are about 2 μB or less. Plain r²SCAN also gives moments, small or large, to many metals that have no magnetic order.", "r²SCAN's large moments on V made several metals' volumes over 5% too large in our tests."], "caution": "Some of these results are doubtful; see the notes after them.", "structure": {"cell": {"a": 3.07, "c": 9.075}, "sites": [["V", "2g", 0, 0, 0.323], ["V", "2h", 0.5, 0.5, 0.1676], ["Mo", "1a", 0, 0, 0], ["Al", "1d", 0.5, 0.5, 0.5]], "relaxed_in": "r²SCAN", "starting_structure": "a calculated one from the Open Quantum Materials Database"}, "values": {"magnetic_order": "antiferromagnetic", "kind_of_order_is_decided_in_this_method": true, "net_moment_μB_per_formula_unit": 0.0, "site_moments_μB": {"V1": [1.6, -1.6]}, "list_of_orders": [{"order": "the ground state's order (spins opposed in all of the V1–V1 pairs at 3.07 Å, all at 3.21 Å and all at 5.86 Å)", "energy_meV_per_magnetic_atom": -152}, {"order": "spins opposed in all of the V1–V1 pairs at 3.07 Å, all at 3.21 Å and none at 5.86 Å", "energy_meV_per_magnetic_atom": -72}, {"order": "spins opposed in none of the V1–V1 pairs at 3.07 Å, all at 3.21 Å and all at 5.86 Å (1.2 μB on V)", "energy_meV_per_magnetic_atom": -55}, {"order": "no moments", "energy_meV_per_magnetic_atom": 0}]}, "ground_state": {"method": "r²SCAN", "program": "dft", "energy_above_hull_meV_per_atom": 54}, "notes_on_the_results": {"notes": ["By their coarse meshes of k-points, the list's energies can be several meV off.", "Spins are opposed in all of the V1–V1 pairs at 3.07 Å and in all at 3.21 Å.", "This is the lowest state found from 36 collinear starts. The list's distances and energies, per magnetic atom, are from rougher runs with fewer k-points, on one structure close to the final one. With the two compared states relaxed and with the full k-points, this state lies 105 meV per magnetic atom below the state without moments. The atoms that count as magnetic here are half of the V."]}}